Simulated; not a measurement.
{"formula": "LiBaCeS3", "space_group": "Cmcm", "property": "relaxed structure and formation energy", "method": {"name": "r²SCAN+rVV10", "program": "dft", "known_error": "On compounds with a large volume per atom in our tests, it missed measured formation enthalpies by 0.06 eV per atom and volumes by 1.7% on average. Its competing phases and elements may have used any of our builds. Put on one zero, their energies agreed within 0.13 meV per atom in nine of ten, but about one magnetic run in fifty ended in another state."}, "notes": ["A learned potential took the relaxation's first steps, and DFT finished it. No distortion of lower symmetry was looked for, except any that an order of spins or orbitals brings, so the crystal may be unstable against one.", "The hull is built from a list of measured and predicted phases of these elements, in the same method. Most of those were relaxed by a learned potential and then loosely by DFT, which in a few left the potential's cell as it was.", "A label such as S1 counts that element's sites, in the structure's order.", "The formation energy is relative to bcc Li, bcc Ba, fcc Ce and orthorhombic S₈.", "r²SCAN leaves the 4f electron of trivalent Ce at the Fermi level, which can make an insulator a metal. A partly filled 4f shell has several states in r²SCAN, and a calculation can end in one that is up to 0.1 eV per atom above the lowest.", "Beside the open 4f shell of trivalent Ce, Eu or Yb, the gap in r²SCAN+rVV10 usually opens at the 4f levels, and was 4 to 8 times too narrow in our tests on five oxides.", "r²SCAN+rVV10 can choose the wrong magnetic order, or give one to a crystal that really has none.", "The moment on Ce is the spin alone, without the orbital moment, which opposes the spin and is usually larger."], "caution": "Some of these results are doubtful; see the notes after them.", "values": {"formation_energy_eV_per_atom": -2.225, "energy_above_hull_meV_per_atom": 0, "cohesive_energy_eV_per_atom": 5.13, "band_gap_eV": 0.34, "gap_is_direct": false, "least_direct_gap_eV": 0.43, "density_g_per_cm3": 4.2, "volume_Å3_per_atom": 25.09, "magnetic_order": "antiferromagnetic", "kind_of_order_is_decided_in_this_method": false, "net_moment_μB_per_formula_unit": 0.0, "dimensions_of_bonding": 3, "is_polar": false, "nearest_neighbours_Å": {"Li–S": 2.39, "Ce–S": 2.83, "Ba–S": 3.17}, "neighbours": {"Li": "4 S (2 at 2.39 and 2 at 2.48 Å) [LiS₄ tetrahedron, angles 108 to 116°]", "Ba": "8 S (2 at 3.17, 4 at 3.28 and 2 at 3.72 Å) and 3 Li (2 at 3.68 and 1 at 3.70 Å) [1 more S at 4.34 Å]", "Ce": "6 S (2 at 2.83 and 4 at 2.86 Å) [CeS₆ octahedron, angles 86 to 94°]", "S1": "2 Li at 2.48 Å (116° apart), 2 Ce at 2.83 Å and 2 Ba at 3.17 Å", "S2": "1 Li at 2.39 Å, 2 Ce at 2.86 Å and 3 Ba (2 at 3.28 and 1 at 3.72 Å)"}, "shortest_distances_of_other_pairs_Å": {"Li–Ce": 3.42}, "lowest_mixture_of_other_formulas": [{"formula": "BaCe2S4", "space_group": "Pnma", "share_of_atoms": 0.583, "formation_energy_eV_per_atom": -2.45, "structure_is_by_analogy": true}, {"formula": "Li2S", "space_group": "Fm-3m", "share_of_atoms": 0.25, "formation_energy_eV_per_atom": -1.511, "structure_is_from": "the Materials Project"}, {"formula": "BaS", "space_group": "Fm-3m", "share_of_atoms": 0.167, "formation_energy_eV_per_atom": -2.448, "structure_is_from": "the Materials Project"}], "energy_above_that_mixture_meV_per_atom": -10}, "structure": {"cell": {"a": 4.199, "b": 13.436, "c": 10.672}, "sites": [["Li", "4c", 0, 0.4712, 0.25], ["Ba", "4c", 0, 0.7462, 0.25], ["Ce", "4a", 0, 0, 0], ["S", "4c", 0, 0.0693, 0.25], ["S", "8f", 0, 0.3663, 0.0689]], "relaxed_in": "r²SCAN+rVV10", "before_relaxation": {"source": "a calculated one from the Open Quantum Materials Database", "space_group": "Cmcm", "cell": {"a": 4.218, "b": 13.629, "c": 10.826}, "sites": [["Li", "4c", 0, 0.4716, 0.25], ["Ba", "4c", 0, 0.7466, 0.25], ["Ce", "4a", 0, 0, 0], ["S", "4c", 0, 0.0701, 0.25], ["S", "8f", 0, 0.3662, 0.0716]]}}, "notes_on_the_results": {"notes": ["The lowest orders that were compared lie within 1 meV per magnetic atom of each other, so in this method the crystal would order only below about 10 K, if at all, unless other pairs of spins couple more strongly.", "Through its 4 S, Li shares edges with 3 Ba and 4 Ce, and corners with 2 Li (Li–S–Li 116°) and 4 Ba. Through its 8 S, Ba shares faces with 2 Ba, edges with 3 Li, 4 Ba and 6 Ce, and corners with 4 Li and 4 Ce. Through its 6 S, Ce shares edges with 4 Li, 6 Ba and 2 Ce, and corners with 4 Ba and 2 Ce (Ce–S–Ce 142°).", "Another structure of this formula, one from OQMD in space group Pnma, lies 3 meV per atom below the crystal, which counts as a tie, and has nearly the same volume.", "The magnetic order is undecided, since the lowest states are too close to rank with confidence.", "The gap depends on the order: in r²SCAN+rVV10 and on the same k-points, another state, with a net moment of 1.0 μB per formula unit, has a gap that is 0.06 eV narrower.", "The band gap is indirect, from the zone-boundary point k = (0.5, 0.5, 0) to the zone-boundary point k = (0, 1, 0). The least direct gap lies at the zone-boundary point k = (0, 1, 0). Here k is in the reciprocal axes of the conventional cell."]}, "run_times": {"relaxation_and_ground_state": ["The learned potential PET-MAD, first guess at the structure, which DFT may not use (12 atoms): 8 s on 4 vCPUs (AMD EPYC).", "r²SCAN+rVV10 single point, 4 runs (12 atoms, 48 k-points, spin-polarised): from 62 s (light settings) to 2.5 min on 4 vCPUs (Intel Xeon), summing to 6.9 min.", "r²SCAN+rVV10 single point, 7 runs (spin-polarised): from 44 s (12 atoms, 144 k-points) to 1.8 min (12 atoms, 192 k-points) on 16 vCPUs, summing to 8.4 min.", "r²SCAN+rVV10 relaxation (12 atoms, 80 k-points, spin-polarised, 6 steps): 1.8 min on 16 vCPUs (Intel Xeon).", "r²SCAN+rVV10 single point (12 atoms, 48 k-points, light settings): 13 s on 4 vCPUs (Intel Xeon).", "r²SCAN+rVV10 single point, 3 runs (24 atoms, 24 k-points, spin-polarised, light settings): 12 to 33 s each on 16 vCPUs, summing to 67 s.", "r²SCAN+rVV10 single point with band energies, 2 runs (12 atoms, 144 k-points, spin-polarised): 51 s (bands at 20 k-points) and 69 s (bands at 140 k-points) on 16 vCPUs (Intel Xeon).", "Together these used 4.0 vCPU-hours."]}}